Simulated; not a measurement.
{"formula": "Ti2FeRu2Rh3B2", "space_group": "Pbam", "property": "Bader charges", "method": {"name": "r²SCAN, with Bader's analysis of the density", "program": "our DFT code", "known_error": "In our tests on over 100 crystals, our DFT code's and VASP's mean charges of an element differed by 0.01 e in the median, and by about 0.3 e at most, in perchlorates, where our DFT code's match a calculation with all the electrons."}, "notes": ["Sites are numbered by element in the order of the structure's list, and are given only where an element's atoms differ by 0.05 e or more.", "A Bader charge is not an oxidation state: in a salt it's usually smaller, and in an alloy it also counts how the atoms share the space.", "Our own script averages the atoms' charges, and gives any maximum of the density on a bond between two like atoms of a non-metal or metalloid to those atoms.", "Electrons between the atoms, as in an electride, count as an atom's unless the density has a maximum there.", "The remaining notes are on the crystal's structure and ground state.", "r²SCAN puts the magnetic metals Cr, Fe and Co too low in energy beside many of their compounds, so one that has been made can seem unstable, most of all where that element is among its competing phases.", "r²SCAN can give a metal moments that are too large, or that the real one lacks, and can choose the wrong order."], "caution": "The crystal's structure or ground state is in some doubt; see the notes after the results.", "values": {"mean_charges_e": {"Ti": 1.56, "Fe": 0.56, "Ru": -0.63, "Rh": -0.7, "B": -0.16}, "charges_of_unlike_sites_e": {"Rh1": -0.64, "Rh2": -0.74}, "mean_basin_volumes_Å3": {"Ti": 9.5, "Fe": 10.4, "Ru": 16.5, "Rh": 16.0, "B": 7.1}}, "structure": {"cell": {"a": 9.045, "b": 9.213, "c": 2.992}, "sites": [["Ti", "4g", 0.1771, 0.3211, 0], ["Fe", "2a", 0, 0, 0], ["Ru", "4h", 0.0718, 0.7856, 0.5], ["Rh", "2d", 0, 0.5, 0.5], ["Rh", "4h", 0.2145, 0.0709, 0.5], ["B", "4g", 0.1229, 0.6287, 0]], "relaxed_in": "r²SCAN", "starting_structure": "a calculated one from the Materials Project"}, "ground_state": {"method": "r²SCAN", "program": "our DFT code", "energy_above_hull_meV_per_atom": 20, "magnetic_order": "ferromagnetic", "kind_of_order_is_decided_in_this_method": false}, "notes_on_the_results": {"notes": ["The remaining notes are on the crystal's structure and ground state.", "The magnetic order is undecided, since the lowest states are too close to rank with confidence."]}, "run_times": {"this_property": ["Our DFT code, r²SCAN single point with Bader charges (20 atoms, 352 k-points, spin-polarised): 1.9 min on 16 vCPUs (Intel Xeon)."]}}